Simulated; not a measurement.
{"formula": "CoO", "space_group": "R-3m", "property": "the optical frequencies, with the atoms that move in each", "method": {"name": "lattice dynamics at Γ, starting from the crystal as relaxed in rev-vdW-DF2", "program": "VASP 6.6.1", "run_in": "rev-vdW-DF2", "as_run": ["VASP calculated the vibrations at Γ from displacements in rev-vdW-DF2, for the relaxed crystal, in its magnetic order."], "in_general": "The harmonic frequencies at the zone centre of the primitive cell are calculated in the ground state's own method and magnetic order, for a metal or an insulator. They leave out the longitudinal shift, anharmonicity and the rest of the zone, so they can't show that a crystal is stable. Against 15 or more crystals' measurements, r²SCAN's and HSE06's highest frequency was typically 2 or 3% off, more if soft. Our DFT code gives the force constants, or VASP the forces on displaced atoms, from which our own scripts take them. The scripts impose the crystal's symmetry and the acoustic sum rule, and find the modes.", "caveats": ["The ground state's runs didn't search the filling of the open d or f shell, so a state of lower energy, perhaps with a gap, may have been missed."]}, "notes": ["VASP calculated the vibrations at Γ from displacements in rev-vdW-DF2, for the relaxed crystal, in its magnetic order."], "structure": {"cell": {"a": 2.795, "c": 7.999}, "sites": [["Co", "3a", 0, 0, 0], ["O", "3b", 0, 0, 0.5]], "relaxed_in": "rev-vdW-DF2", "starting_structure": "a measured one from the Crystallography Open Database"}, "values": {"lowest_optical_vibration_at_Γ_in_cm⁻¹": 354, "highest_vibration_at_Γ_without_the_longitudinal_shift_in_cm⁻¹": 372}, "notes_on_the_results": {"notes": ["Optical vibrations at Γ in cm⁻¹, each with the element that has the largest share of its kinetic energy: 354 (×2, 79% O), 372 (79% O).", "Each element's frequency in cm⁻¹, if one of its atoms moved in every primitive cell, all in step, with the other atoms held, as a root mean square over sites and directions: Co 166 and O 319. That leaves out the forces between an atom and its own copies, the nearest 2.8 Å away, so an atom that moved alone could be far faster. The root mean square of all the frequencies at Γ, with the three acoustic ones as zero, is 255 cm⁻¹."]}, "run_times": {"this_calculation": ["VASP, rev-vdW-DF2 forces in one displaced cell for Γ phonons, 2 runs (4 atoms, 6,250 k-points, spin-polarised): 11 to 12 min each on 16 vCPUs (AMD EPYC)."]}}